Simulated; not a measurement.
{"material": "amorphous Sc₀.₇Tm₀.₃O₀.₉₁N₀.₃₉ on GaN", "family": "amorphous insulators on GaN and silicon carbide", "design": {"channel": "GaN", "host": "Sc", "guest": "Tm", "share": 0.3, "nitrogen": 0.3}, "what": "one periodic stack of amorphous Sc₀.₇Tm₀.₃O₀.₉₁N₀.₃₉ and GaN(0001), with two interfaces", "formula": "Ga120Sc35Tm15H18N142O51", "method": "Quenched from the melt with the learned potential PET-MAD, and partly relaxed in r²SCAN (our DFT code) with the channel's inner planes held. The barriers use this stack's line-up, HSE06 edges for the channel, and dielectric-dependent PBE0 edges for the vibrating glass. The channel is two mirrored halves, whose backs are capped with hydrogen and face each other across a gap.", "check_against_measurements": {"summary": "Barriers for holes were compared with 18 photoemission values from three groups, mostly of simple oxides on GaN. A change of insulator within one group's values was 0.63 eV off, against 1.03 eV for predicting no change, but among the metal oxides alone it was hardly better than predicting no change. Barriers for electrons failed the same check (1.6 eV off, no better than no change), and oxynitrides, the interface's own dipole and the other properties are unchecked.", "properties": {"barrier for holes": {"bar": "missed, with an error in a change of 0.63 eV, where 0.5 was allowed and predicting no change gives 1.03", "least_change_taken_as_resolved": "0.65 eV"}}, "failed": {"barrier for electrons": "an error in a change of 1.63 eV, against a bar of 0.50 and 1.60 for predicting no change"}}, "known_limit": "Against 12 measured cases on GaN and SiC, ten of this method's conduction edges were within about 0.8 eV, as often high as low. MgO's was about 3 eV too low, and that of an oxide of Al and Ti 1.5 eV too high. So a change in the barrier for electrons between insulators was no better than predicting none. Where our DFT code holds a lanthanide's 4f shell in the core, it uses pslibrary's PAW files with an added f projector. That projector was set by agreement with VASP, so a repeat in VASP isn't wholly independent.", "caveats": ["The learned potential treated Tm as Lu. DFT has Tm with its 4f shell in the core, so the edges leave out any 4f levels.", "By our own rule, a cell is partly crystallised if its cations' strongest Bragg peak is over half a perfect crystal's. Glassy ones have 0.15 to 0.4 of it, and some lie between.", "The hybrid's gaps of these glasses can miss those of real films by about 2 eV either way. Silica's is 9.9 eV against a measured 8.9 (Afanas'ev and Stesmans, 2000), and MgO's barriers on GaN are 2.3 eV for holes and 0.1 for electrons, against a measured 1.2 and 2.8 (Supardan and colleagues, 2019)."], "quench_ps": 14.1, "partly_crystallised": false, "strongest_bragg_peak_of_the_cations": 0.362, "barriers_ev": {"electrons": 1.303, "holes": -0.622}, "r2scan_gap_at_one_k_point_ev": 1.276, "largest_force_left_ev_angstrom": 0.12, "structure_from_learned_potential": {"lattice_angstrom": [[9.567, 5.524, 0.0], [-9.567, 5.524, 0.0], [0.0, 0.0, 47.015]], "sites_fractional": [["Ga", 0.0037, 0.5113, 0.5988], ["Ga", 0.1626, 0.8473, 0.5966], ["Ga", 0.0202, 0.9985, 0.5978], ["Ga", 0.1662, 0.3325, 0.5993], ["Ga", 0.3299, 0.678, 0.5982], ["Ga", 0.3236, 0.1582, 0.5929], ["Ga", 0.4942, 0.495, 0.5919], ["Ga", 0.6711, 0.8345, 0.589], ["Ga", 0.5044, 0.0042, 0.5962], ["Ga", 0.6685, 0.3374, 0.5981], ["Ga", 0.8296, 0.6667, 0.5948], ["Ga", 0.8412, 0.1695, 0.6027], ["N", 0.1666, 0.6791, 0.5838], ["N", 0.3388, 0.0005, 0.5817], ["N", 0.1663, 0.1715, 0.5816], ["N", 0.3283, 0.5057, 0.5836], ["N", 0.5041, 0.8376, 0.5829], ["N", 0.4967, 0.3253, 0.5824], ["N", 0.6626, 0.6645, 0.5809], ["N", 0.8445, 0.0023, 0.5864], ["N", 0.6741, 0.1702, 0.585], ["N", 0.8331, 0.501, 0.5834], ["N", 0.9926, 0.8282, 0.5804], ["N", 0.0009, 0.3381, 0.5853], ["Ga", 0.1658, 0.6678, 0.5421], ["Ga", 0.3338, 0.9993, 0.5405], ["Ga", 0.1662, 0.1681, 0.5406], ["Ga", 0.3306, 0.5003, 0.5419], ["Ga", 0.4983, 0.8333, 0.5407], ["Ga", 0.5004, 0.3314, 0.5407], ["Ga", 0.667, 0.6656, 0.5395], ["Ga", 0.8378, 0.0039, 0.542], ["Ga", 0.6688, 0.1678, 0.5428], ["Ga", 0.8341, 0.4997, 0.5418], ["Ga", 0.9994, 0.8328, 0.5403], ["Ga", 0.0001, 0.3343, 0.5432], ["N", 0.0, 0.5, 0.5279], ["N", 0.1667, 0.8333, 0.5279], ["N", 0.0, 0.0, 0.5279], ["N", 0.1667, 0.3333, 0.5279], ["N", 0.3333, 0.6667, 0.5279], ["N", 0.3333, 0.1667, 0.5279], ["N", 0.5, 0.5, 0.5279], ["N", 0.6667, 0.8333, 0.5279], ["N", 0.5, 0.0, 0.5279], ["N", 0.6667, 0.3333, 0.5279], ["N", 0.8333, 0.6667, 0.5279], ["N", 0.8333, 0.1667, 0.5279], ["Ga", 0.0, 0.5, 0.4863], ["Ga", 0.1667, 0.8333, 0.4863], ["Ga", 0.0, 0.0, 0.4863], ["Ga", 0.1667, 0.3333, 0.4863], ["Ga", 0.3333, 0.6667, 0.4863], ["Ga", 0.3333, 0.1667, 0.4863], ["Ga", 0.5, 0.5, 0.4863], ["Ga", 0.6667, 0.8333, 0.4863], ["Ga", 0.5, 0.0, 0.4863], ["Ga", 0.6667, 0.3333, 0.4863], ["Ga", 0.8333, 0.6667, 0.4863], ["Ga", 0.8333, 0.1667, 0.4863], ["N", 0.1667, 0.6667, 0.4727], ["N", 0.3333, 1.0, 0.4727], ["N", 0.1667, 0.1667, 0.4727], ["N", 0.3333, 0.5, 0.4727], ["N", 0.5, 0.8333, 0.4727], ["N", 0.5, 0.3333, 0.4727], ["N", 0.6667, 0.6667, 0.4727], ["N", 0.8333, 1.0, 0.4727], ["N", 0.6667, 0.1667, 0.4727], ["N", 0.8333, 0.5, 0.4727], ["N", 0.0, 0.8333, 0.4727], ["N", 1.0, 0.3333, 0.4727], ["Ga", 0.1667, 0.6667, 0.4311], ["Ga", 0.3333, 1.0, 0.4311], ["Ga", 0.1667, 0.1667, 0.4311], ["Ga", 0.3333, 0.5, 0.4311], ["Ga", 0.5, 0.8333, 0.4311], ["Ga", 0.5, 0.3333, 0.4311], ["Ga", 0.6667, 0.6667, 0.4311], ["Ga", 0.8333, 1.0, 0.4311], ["Ga", 0.6667, 0.1667, 0.4311], ["Ga", 0.8333, 0.5, 0.4311], ["Ga", 0.0, 0.8333, 0.4311], ["Ga", 1.0, 0.3333, 0.4311], ["N", 0.0, 0.5, 0.4174], ["N", 0.1667, 0.8333, 0.4174], ["N", 0.0, 0.0, 0.4174], ["N", 0.1667, 0.3333, 0.4174], ["N", 0.3333, 0.6667, 0.4174], ["N", 0.3333, 0.1667, 0.4174], ["N", 0.5, 0.5, 0.4174], ["N", 0.6667, 0.8333, 0.4174], ["N", 0.5, 0.0, 0.4174], ["N", 0.6667, 0.3333, 0.4174], ["N", 0.8333, 0.6667, 0.4174], ["N", 0.8333, 0.1667, 0.4174], ["Ga", 0.0, 0.5, 0.3758], ["Ga", 0.1667, 0.8333, 0.3758], ["Ga", 0.0, 0.0, 0.3758], ["Ga", 0.1667, 0.3333, 0.3758], ["Ga", 0.3333, 0.6667, 0.3758], ["Ga", 0.3333, 0.1667, 0.3758], ["Ga", 0.5, 0.5, 0.3758], ["Ga", 0.6667, 0.8333, 0.3758], ["Ga", 0.5, 0.0, 0.3758], ["Ga", 0.6667, 0.3333, 0.3758], ["Ga", 0.8333, 0.6667, 0.3758], ["Ga", 0.8333, 0.1667, 0.3758], ["N", 0.1667, 0.6667, 0.3622], ["N", 0.3333, 1.0, 0.3622], ["N", 0.1667, 0.1667, 0.3622], ["N", 0.3333, 0.5, 0.3622], ["N", 0.5, 0.8333, 0.3622], ["N", 0.5, 0.3333, 0.3622], ["N", 0.6667, 0.6667, 0.3622], ["N", 0.8333, 1.0, 0.3622], ["N", 0.6667, 0.1667, 0.3622], ["N", 0.8333, 0.5, 0.3622], ["N", 0.0, 0.8333, 0.3622], ["N", 1.0, 0.3333, 0.3622], ["H", 0.3333, 1.0, 0.3405], ["H", 0.1667, 0.1667, 0.3405], ["H", 0.3333, 0.5, 0.3405], ["H", 0.5, 0.8333, 0.3405], ["H", 0.6667, 0.6667, 0.3405], ["H", 0.6667, 0.1667, 0.3405], ["H", 0.8333, 0.5, 0.3405], ["H", 0.0, 0.8333, 0.3405], ["H", 1.0, 0.3333, 0.3405], ["Ga", 0.9924, 0.4985, 0.996], ["Ga", 0.1623, 0.8335, 0.9947], ["Ga", 0.995, 0.9945, 0.9983], ["Ga", 0.164, 0.3356, 0.0076], ["Ga", 0.3209, 0.6622, 0.9988], ["Ga", 0.333, 0.1682, 0.007], ["Ga", 0.4936, 0.5028, 0.9972], ["Ga", 0.6626, 0.8314, 0.999], ["Ga", 0.4993, 0.9996, 0.0082], ["Ga", 0.6685, 0.3323, 0.9964], ["Ga", 0.8279, 0.6674, 0.9978], ["Ga", 0.8333, 0.1633, 0.0032], ["N", 0.1573, 0.6667, 0.0124], ["N", 0.3297, 0.9989, 0.0136], ["N", 0.1632, 0.1654, 0.0131], ["N", 0.3301, 0.5018, 0.0146], ["N", 0.4921, 0.829, 0.014], ["N", 0.5008, 0.3353, 0.0124], ["N", 0.659, 0.664, 0.0134], ["N", 0.8318, 0.9955, 0.0146], ["N", 0.666, 0.1676, 0.0144], ["N", 0.8281, 0.4985, 0.0127], ["N", 0.0001, 0.8334, 0.0127], ["N", 0.9977, 0.3358, 0.0145], ["Ga", 0.1646, 0.6665, 0.0538], ["Ga", 0.3304, 0.9972, 0.0566], ["Ga", 0.1642, 0.1647, 0.0567], ["Ga", 0.3356, 0.5026, 0.0561], ["Ga", 0.4995, 0.8303, 0.056], ["Ga", 0.5034, 0.3367, 0.0551], ["Ga", 0.6668, 0.6665, 0.0545], ["Ga", 0.8329, 0.9979, 0.0555], ["Ga", 0.6681, 0.1692, 0.0563], ["Ga", 0.8336, 0.5008, 0.054], ["Ga", 0.9999, 0.8322, 0.0541], ["Ga", 0.9987, 0.3355, 0.0562], ["N", 0.0, 0.5, 0.0689], ["N", 0.1667, 0.8333, 0.0689], ["N", 0.0, 0.0, 0.0689], ["N", 0.1667, 0.3333, 0.0689], ["N", 0.3333, 0.6667, 0.0689], ["N", 0.3333, 0.1667, 0.0689], ["N", 0.5, 0.5, 0.0689], ["N", 0.6667, 0.8333, 0.0689], ["N", 0.5, 0.0, 0.0689], ["N", 0.6667, 0.3333, 0.0689], ["N", 0.8333, 0.6667, 0.0689], ["N", 0.8333, 0.1667, 0.0689], ["Ga", 0.0, 0.5, 0.1105], ["Ga", 0.1667, 0.8333, 0.1105], ["Ga", 0.0, 0.0, 0.1105], ["Ga", 0.1667, 0.3333, 0.1105], ["Ga", 0.3333, 0.6667, 0.1105], ["Ga", 0.3333, 0.1667, 0.1105], ["Ga", 0.5, 0.5, 0.1105], ["Ga", 0.6667, 0.8333, 0.1105], ["Ga", 0.5, 0.0, 0.1105], ["Ga", 0.6667, 0.3333, 0.1105], ["Ga", 0.8333, 0.6667, 0.1105], ["Ga", 0.8333, 0.1667, 0.1105], ["N", 0.1667, 0.6667, 0.1241], ["N", 0.3333, 1.0, 0.1241], ["N", 0.1667, 0.1667, 0.1241], ["N", 0.3333, 0.5, 0.1241], ["N", 0.5, 0.8333, 0.1241], ["N", 0.5, 0.3333, 0.1241], ["N", 0.6667, 0.6667, 0.1241], ["N", 0.8333, 1.0, 0.1241], ["N", 0.6667, 0.1667, 0.1241], ["N", 0.8333, 0.5, 0.1241], ["N", 0.0, 0.8333, 0.1241], ["N", 1.0, 0.3333, 0.1241], ["Ga", 0.1667, 0.6667, 0.1657], ["Ga", 0.3333, 1.0, 0.1657], ["Ga", 0.1667, 0.1667, 0.1657], ["Ga", 0.3333, 0.5, 0.1657], ["Ga", 0.5, 0.8333, 0.1657], ["Ga", 0.5, 0.3333, 0.1657], ["Ga", 0.6667, 0.6667, 0.1657], ["Ga", 0.8333, 1.0, 0.1657], ["Ga", 0.6667, 0.1667, 0.1657], ["Ga", 0.8333, 0.5, 0.1657], ["Ga", 0.0, 0.8333, 0.1657], ["Ga", 1.0, 0.3333, 0.1657], ["N", 0.0, 0.5, 0.1793], ["N", 0.1667, 0.8333, 0.1793], ["N", 0.0, 0.0, 0.1793], ["N", 0.1667, 0.3333, 0.1793], ["N", 0.3333, 0.6667, 0.1793], ["N", 0.3333, 0.1667, 0.1793], ["N", 0.5, 0.5, 0.1793], ["N", 0.6667, 0.8333, 0.1793], ["N", 0.5, 0.0, 0.1793], ["N", 0.6667, 0.3333, 0.1793], ["N", 0.8333, 0.6667, 0.1793], ["N", 0.8333, 0.1667, 0.1793], ["Ga", 0.0, 0.5, 0.221], ["Ga", 0.1667, 0.8333, 0.221], ["Ga", 0.0, 0.0, 0.221], ["Ga", 0.1667, 0.3333, 0.221], ["Ga", 0.3333, 0.6667, 0.221], ["Ga", 0.3333, 0.1667, 0.221], ["Ga", 0.5, 0.5, 0.221], ["Ga", 0.6667, 0.8333, 0.221], ["Ga", 0.5, 0.0, 0.221], ["Ga", 0.6667, 0.3333, 0.221], ["Ga", 0.8333, 0.6667, 0.221], ["Ga", 0.8333, 0.1667, 0.221], ["N", 0.1667, 0.6667, 0.2346], ["N", 0.3333, 1.0, 0.2346], ["N", 0.1667, 0.1667, 0.2346], ["N", 0.3333, 0.5, 0.2346], ["N", 0.5, 0.8333, 0.2346], ["N", 0.5, 0.3333, 0.2346], ["N", 0.6667, 0.6667, 0.2346], ["N", 0.8333, 1.0, 0.2346], ["N", 0.6667, 0.1667, 0.2346], ["N", 0.8333, 0.5, 0.2346], ["N", 0.0, 0.8333, 0.2346], ["N", 1.0, 0.3333, 0.2346], ["H", 0.3333, 1.0, 0.2563], ["H", 0.1667, 0.1667, 0.2563], ["H", 0.3333, 0.5, 0.2563], ["H", 0.5, 0.8333, 0.2563], ["H", 0.6667, 0.6667, 0.2563], ["H", 0.6667, 0.1667, 0.2563], ["H", 0.8333, 0.5, 0.2563], ["H", 0.0, 0.8333, 0.2563], ["H", 1.0, 0.3333, 0.2563], ["O", 0.5069, 0.162, 0.6804], ["Tm", 0.3737, 0.0658, 0.7759], ["O", 0.4387, 0.4052, 0.691], ["Sc", 0.0167, 0.3705, 0.6543], ["N", 0.7803, 0.4252, 0.8009], ["N", 0.9722, 0.4788, 0.956], ["Tm", 0.8656, 0.1087, 0.692], ["Sc", 0.8232, 0.2804, 0.9378], ["N", 0.936, 0.9453, 0.7496], ["Sc", 0.878, 0.531, 0.7162], ["Tm", 0.4694, 0.2473, 0.7147], ["N", 0.8161, 0.853, 0.9113], ["Sc", 0.9883, 0.8453, 0.9314], ["Sc", 0.6818, 0.4944, 0.768], ["N", 0.306, 0.6524, 0.9592], ["Tm", 0.0864, 0.4149, 0.7227], ["O", 0.3732, 0.0568, 0.8232], ["Sc", 0.3929, 0.7371, 0.8785], ["Tm", 0.3225, 0.3569, 0.7657], ["Sc", 0.5911, 0.2671, 0.8172], ["N", 0.1763, 0.3256, 0.6393], ["O", 0.8544, 0.653, 0.7457], ["O", 0.243, 0.1137, 0.6878], ["Sc", 0.0048, 0.5672, 0.8787], ["O", 0.9933, 0.6804, 0.846], ["Sc", 0.8289, 0.2268, 0.8688], ["O", 0.5293, 0.5193, 0.7473], ["N", 0.7324, 0.6742, 0.7955], ["O", 0.556, 0.6752, 0.6698], ["Tm", 0.2114, 0.1699, 0.8897], ["O", 0.0267, 0.5373, 0.6381], ["Sc", 0.1387, 0.655, 0.9371], ["O", 0.8935, 0.1703, 0.8046], ["Sc", 0.1073, 0.0524, 0.7216], ["O", 0.5877, 0.4231, 0.8472], ["O", 0.1317, 0.2222, 0.7853], ["O", 0.6906, 0.3691, 0.7342], ["O", 0.9066, 0.3471, 0.6933], ["O", 0.5894, 0.1119, 0.7926], ["O", 0.7633, 0.0855, 0.737], ["O", 0.3257, 0.8015, 0.8419], ["O", 0.1513, 0.8176, 0.6757], ["O", 0.7875, 0.1068, 0.9077], ["O", 0.642, 0.4901, 0.9135], ["O", 0.9364, 0.1103, 0.8617], ["Tm", 0.7872, 0.5853, 0.8295], ["Sc", 0.7084, 0.2138, 0.7568], ["Sc", 0.4092, 0.4326, 0.8354], ["N", 0.3535, 0.5599, 0.8538], ["Tm", 0.6004, 0.3121, 0.8837], ["N", 0.4549, 0.4795, 0.9583], ["Sc", 0.7728, 0.9431, 0.8793], ["O", 0.6721, 0.3535, 0.6376], ["Sc", 0.2267, 0.2873, 0.6798], ["O", 0.2939, 0.1576, 0.7449], ["N", 0.341, 0.6992, 0.6382], ["O", 0.9996, 0.0034, 0.9592], ["O", 0.1977, 0.3319, 0.9089], ["O", 0.8223, 0.6399, 0.6903], ["O", 0.85, 0.1649, 0.9649], ["O", 0.5027, 0.0796, 0.7394], ["Sc", 0.0423, 0.1338, 0.8237], ["Sc", 0.4732, 0.8186, 0.9414], ["O", 0.982, 0.6667, 0.9124], ["O", 0.4812, 0.6819, 0.9135], ["Sc", 0.1713, 0.4217, 0.8728], ["O", 0.9174, 0.9335, 0.6901], ["N", 0.3985, 0.7857, 0.6981], ["O", 0.8132, 0.6851, 0.6332], ["O", 0.0363, 0.9504, 0.8182], ["Sc", 0.3135, 0.6399, 0.8167], ["Tm", 0.9743, 0.8196, 0.6608], ["Sc", 0.2222, 0.684, 0.7606], ["O", 0.4176, 0.7745, 0.7834], ["Sc", 0.6577, 0.6821, 0.9335], ["N", 0.8203, 0.6821, 0.9584], ["N", 0.1858, 0.861, 0.9549], ["O", 0.2822, 0.5319, 0.7468], ["Tm", 0.5626, 0.6937, 0.7746], ["N", 0.1813, 0.5837, 0.8973], ["O", 0.3983, 0.5186, 0.7993], ["Sc", 0.5178, 0.837, 0.6617], ["N", 0.4049, 0.1995, 0.9081], ["O", 0.1391, 0.9616, 0.9004], ["Tm", 0.4354, 0.5993, 0.7102], ["O", 0.4031, 0.8865, 0.909], ["N", 0.6645, 0.3131, 0.9563], ["Sc", 0.5042, 0.342, 0.9406], ["N", 0.652, 0.8469, 0.9598], ["Sc", 0.6605, 0.1791, 0.6557], ["Sc", 0.3193, 0.5091, 0.9328], ["Tm", 0.9539, 0.818, 0.7797], ["O", 0.0838, 0.6125, 0.7257], ["O", 0.6202, 0.7864, 0.7321], ["O", 0.1342, 0.5673, 0.7953], ["Tm", 0.3136, 0.0097, 0.66], ["O", 0.4966, 0.0069, 0.636], ["O", 0.5917, 0.8836, 0.8584], ["Sc", 0.9439, 0.1401, 0.7629], ["N", 0.2243, 0.4875, 0.6847], ["O", 0.2266, 0.2646, 0.8487], ["Tm", 0.1759, 0.8686, 0.8285], ["O", 0.4774, 0.3054, 0.7871], ["N", 0.1482, 0.9748, 0.6265], ["N", 0.8449, 0.1764, 0.6433], ["Sc", 0.9475, 0.3842, 0.8024], ["O", 0.4903, 0.4758, 0.6298], ["O", 0.1803, 0.8487, 0.781], ["N", 0.6394, 0.1814, 0.8533], ["O", 0.9319, 0.3314, 0.7599], ["O", 0.6504, 0.0132, 0.6846], ["N", 0.0756, 0.2131, 0.7161], ["Sc", 0.3581, 0.5287, 0.647], ["Sc", 0.8197, 0.5271, 0.9368], ["Sc", 0.831, 0.002, 0.9415], ["O", 0.8218, 0.3785, 0.8967], ["Sc", 0.5565, 0.94, 0.7222], ["O", 0.9971, 0.4011, 0.8506], ["Sc", 0.8031, 0.7865, 0.7213], ["Sc", 0.212, 0.6722, 0.6757], ["Tm", 0.6464, 0.524, 0.6589], ["Sc", 0.5244, 0.9905, 0.8325], ["Sc", 0.3068, 0.9875, 0.921]]}, "structure_after_r2scan": {"lattice_angstrom": [[9.567, 5.524, 0.0], [-9.567, 5.524, 0.0], [0.0, 0.0, 47.015]], "sites_fractional": [["Ga", 0.0044, 0.5105, 0.5989], ["Ga", 0.1653, 0.8484, 0.5969], ["Ga", 0.0216, 0.0002, 0.5978], ["Ga", 0.1676, 0.3323, 0.5998], ["Ga", 0.331, 0.6782, 0.5988], ["Ga", 0.3203, 0.1543, 0.5953], ["Ga", 0.4949, 0.4944, 0.5925], ["Ga", 0.672, 0.8342, 0.5896], ["Ga", 0.5056, 0.0052, 0.5965], ["Ga", 0.6685, 0.3377, 0.5983], ["Ga", 0.8308, 0.6672, 0.5955], ["Ga", 0.8421, 0.171, 0.6027], ["N", 0.1673, 0.679, 0.5839], ["N", 0.3401, 0.0008, 0.5818], ["N", 0.1674, 0.172, 0.5817], ["N", 0.3298, 0.5061, 0.5837], ["N", 0.5055, 0.8384, 0.583], ["N", 0.4951, 0.3235, 0.583], ["N", 0.6638, 0.6642, 0.5812], ["N", 0.8449, 0.0026, 0.5863], ["N", 0.6748, 0.1712, 0.5849], ["N", 0.8339, 0.5019, 0.5836], ["N", 0.9941, 0.8288, 0.5809], ["N", 0.0027, 0.3388, 0.5851], ["Ga", 0.166, 0.6681, 0.5424], ["Ga", 0.3341, 0.9999, 0.5409], ["Ga", 0.167, 0.1684, 0.541], ["Ga", 0.3306, 0.5003, 0.5423], ["Ga", 0.4984, 0.8335, 0.5411], ["Ga", 0.4997, 0.3304, 0.5415], ["Ga", 0.667, 0.6655, 0.54], ["Ga", 0.8381, 0.004, 0.5423], ["Ga", 0.6689, 0.1681, 0.543], ["Ga", 0.8341, 0.4999, 0.5422], ["Ga", 0.9994, 0.8327, 0.5407], ["Ga", 0.0005, 0.3343, 0.5434], ["N", 0.0, 0.5, 0.5279], ["N", 0.1667, 0.8333, 0.5279], ["N", 0.0, 0.0, 0.5279], ["N", 0.1667, 0.3333, 0.5279], ["N", 0.3333, 0.6667, 0.5279], ["N", 0.3333, 0.1667, 0.5279], ["N", 0.5, 0.5, 0.5279], ["N", 0.6667, 0.8333, 0.5279], ["N", 0.5, 0.0, 0.5279], ["N", 0.6667, 0.3333, 0.5279], ["N", 0.8333, 0.6667, 0.5279], ["N", 0.8333, 0.1667, 0.5279], ["Ga", 0.0, 0.5, 0.4863], ["Ga", 0.1667, 0.8333, 0.4863], ["Ga", 0.0, 0.0, 0.4863], ["Ga", 0.1667, 0.3333, 0.4863], ["Ga", 0.3333, 0.6667, 0.4863], ["Ga", 0.3333, 0.1667, 0.4863], ["Ga", 0.5, 0.5, 0.4863], ["Ga", 0.6667, 0.8333, 0.4863], ["Ga", 0.5, 0.0, 0.4863], ["Ga", 0.6667, 0.3333, 0.4863], ["Ga", 0.8333, 0.6667, 0.4863], ["Ga", 0.8333, 0.1667, 0.4863], ["N", 0.1667, 0.6667, 0.4727], ["N", 0.3333, 1.0, 0.4727], ["N", 0.1667, 0.1667, 0.4727], ["N", 0.3333, 0.5, 0.4727], ["N", 0.5, 0.8333, 0.4727], ["N", 0.5, 0.3333, 0.4727], ["N", 0.6667, 0.6667, 0.4727], ["N", 0.8333, 1.0, 0.4727], ["N", 0.6667, 0.1667, 0.4727], ["N", 0.8333, 0.5, 0.4727], ["N", 0.0, 0.8333, 0.4727], ["N", 1.0, 0.3333, 0.4727], ["Ga", 0.1667, 0.6667, 0.4311], ["Ga", 0.3333, 1.0, 0.4311], ["Ga", 0.1667, 0.1667, 0.4311], ["Ga", 0.3333, 0.5, 0.4311], ["Ga", 0.5, 0.8333, 0.4311], ["Ga", 0.5, 0.3333, 0.4311], ["Ga", 0.6667, 0.6667, 0.4311], ["Ga", 0.8333, 1.0, 0.4311], ["Ga", 0.6667, 0.1667, 0.4311], ["Ga", 0.8333, 0.5, 0.4311], ["Ga", 0.0, 0.8333, 0.4311], ["Ga", 1.0, 0.3333, 0.4311], ["N", 0.0, 0.5, 0.4174], ["N", 0.1667, 0.8333, 0.4174], ["N", 0.0, 0.0, 0.4174], ["N", 0.1667, 0.3333, 0.4174], ["N", 0.3333, 0.6667, 0.4174], ["N", 0.3333, 0.1667, 0.4174], ["N", 0.5, 0.5, 0.4174], ["N", 0.6667, 0.8333, 0.4174], ["N", 0.5, 0.0, 0.4174], ["N", 0.6667, 0.3333, 0.4174], ["N", 0.8333, 0.6667, 0.4174], ["N", 0.8333, 0.1667, 0.4174], ["Ga", 0.0, 0.5, 0.3758], ["Ga", 0.1667, 0.8333, 0.3758], ["Ga", 0.0, 0.0, 0.3758], ["Ga", 0.1667, 0.3333, 0.3758], ["Ga", 0.3333, 0.6667, 0.3758], ["Ga", 0.3333, 0.1667, 0.3758], ["Ga", 0.5, 0.5, 0.3758], ["Ga", 0.6667, 0.8333, 0.3758], ["Ga", 0.5, 0.0, 0.3758], ["Ga", 0.6667, 0.3333, 0.3758], ["Ga", 0.8333, 0.6667, 0.3758], ["Ga", 0.8333, 0.1667, 0.3758], ["N", 0.1667, 0.6667, 0.3622], ["N", 0.3333, 1.0, 0.3622], ["N", 0.1667, 0.1667, 0.3622], ["N", 0.3333, 0.5, 0.3622], ["N", 0.5, 0.8333, 0.3622], ["N", 0.5, 0.3333, 0.3622], ["N", 0.6667, 0.6667, 0.3622], ["N", 0.8333, 1.0, 0.3622], ["N", 0.6667, 0.1667, 0.3622], ["N", 0.8333, 0.5, 0.3622], ["N", 0.0, 0.8333, 0.3622], ["N", 1.0, 0.3333, 0.3622], ["H", 0.3333, 1.0, 0.3405], ["H", 0.1667, 0.1667, 0.3405], ["H", 0.3333, 0.5, 0.3405], ["H", 0.5, 0.8333, 0.3405], ["H", 0.6667, 0.6667, 0.3405], ["H", 0.6667, 0.1667, 0.3405], ["H", 0.8333, 0.5, 0.3405], ["H", 0.0, 0.8333, 0.3405], ["H", 1.0, 0.3333, 0.3405], ["Ga", 0.9933, 0.4957, 0.9962], ["Ga", 0.1639, 0.8313, 0.9945], ["Ga", 0.9969, 0.9923, 0.9981], ["Ga", 0.1663, 0.3349, 0.0067], ["Ga", 0.3225, 0.6597, 0.9986], ["Ga", 0.3341, 0.1673, 0.0067], ["Ga", 0.4955, 0.5005, 0.9974], ["Ga", 0.6647, 0.8296, 0.9989], ["Ga", 0.5006, 0.999, 0.0074], ["Ga", 0.6704, 0.3299, 0.9964], ["Ga", 0.8296, 0.6655, 0.9977], ["Ga", 0.8359, 0.1614, 0.0029], ["N", 0.1593, 0.6647, 0.0124], ["N", 0.331, 0.9979, 0.0136], ["N", 0.1641, 0.1641, 0.0131], ["N", 0.3322, 0.5002, 0.0148], ["N", 0.4939, 0.8284, 0.0137], ["N", 0.5028, 0.3332, 0.0127], ["N", 0.6614, 0.6627, 0.0135], ["N", 0.834, 0.9939, 0.0146], ["N", 0.6686, 0.1654, 0.0143], ["N", 0.8294, 0.4967, 0.0128], ["N", 0.0017, 0.8317, 0.0127], ["N", 0.9997, 0.3339, 0.0145], ["Ga", 0.1645, 0.6662, 0.0536], ["Ga", 0.3306, 0.997, 0.0562], ["Ga", 0.164, 0.1647, 0.0563], ["Ga", 0.3355, 0.5023, 0.0558], ["Ga", 0.4995, 0.8303, 0.0555], ["Ga", 0.5037, 0.3366, 0.0549], ["Ga", 0.667, 0.6662, 0.0543], ["Ga", 0.8333, 0.9979, 0.0552], ["Ga", 0.6684, 0.1691, 0.056], ["Ga", 0.8336, 0.5007, 0.0538], ["Ga", 0.9999, 0.8318, 0.0538], ["Ga", 0.9991, 0.3354, 0.0559], ["N", 0.0, 0.5, 0.0689], ["N", 0.1667, 0.8333, 0.0689], ["N", 0.0, 0.0, 0.0689], ["N", 0.1667, 0.3333, 0.0689], ["N", 0.3333, 0.6667, 0.0689], ["N", 0.3333, 0.1667, 0.0689], ["N", 0.5, 0.5, 0.0689], ["N", 0.6667, 0.8333, 0.0689], ["N", 0.5, 0.0, 0.0689], ["N", 0.6667, 0.3333, 0.0689], ["N", 0.8333, 0.6667, 0.0689], ["N", 0.8333, 0.1667, 0.0689], ["Ga", 0.0, 0.5, 0.1105], ["Ga", 0.1667, 0.8333, 0.1105], ["Ga", 0.0, 0.0, 0.1105], ["Ga", 0.1667, 0.3333, 0.1105], ["Ga", 0.3333, 0.6667, 0.1105], ["Ga", 0.3333, 0.1667, 0.1105], ["Ga", 0.5, 0.5, 0.1105], ["Ga", 0.6667, 0.8333, 0.1105], ["Ga", 0.5, 0.0, 0.1105], ["Ga", 0.6667, 0.3333, 0.1105], ["Ga", 0.8333, 0.6667, 0.1105], ["Ga", 0.8333, 0.1667, 0.1105], ["N", 0.1667, 0.6667, 0.1241], ["N", 0.3333, 1.0, 0.1241], ["N", 0.1667, 0.1667, 0.1241], ["N", 0.3333, 0.5, 0.1241], ["N", 0.5, 0.8333, 0.1241], ["N", 0.5, 0.3333, 0.1241], ["N", 0.6667, 0.6667, 0.1241], ["N", 0.8333, 1.0, 0.1241], ["N", 0.6667, 0.1667, 0.1241], ["N", 0.8333, 0.5, 0.1241], ["N", 0.0, 0.8333, 0.1241], ["N", 1.0, 0.3333, 0.1241], ["Ga", 0.1667, 0.6667, 0.1657], ["Ga", 0.3333, 1.0, 0.1657], ["Ga", 0.1667, 0.1667, 0.1657], ["Ga", 0.3333, 0.5, 0.1657], ["Ga", 0.5, 0.8333, 0.1657], ["Ga", 0.5, 0.3333, 0.1657], ["Ga", 0.6667, 0.6667, 0.1657], ["Ga", 0.8333, 1.0, 0.1657], ["Ga", 0.6667, 0.1667, 0.1657], ["Ga", 0.8333, 0.5, 0.1657], ["Ga", 0.0, 0.8333, 0.1657], ["Ga", 1.0, 0.3333, 0.1657], ["N", 0.0, 0.5, 0.1793], ["N", 0.1667, 0.8333, 0.1793], ["N", 0.0, 0.0, 0.1793], ["N", 0.1667, 0.3333, 0.1793], ["N", 0.3333, 0.6667, 0.1793], ["N", 0.3333, 0.1667, 0.1793], ["N", 0.5, 0.5, 0.1793], ["N", 0.6667, 0.8333, 0.1793], ["N", 0.5, 0.0, 0.1793], ["N", 0.6667, 0.3333, 0.1793], ["N", 0.8333, 0.6667, 0.1793], ["N", 0.8333, 0.1667, 0.1793], ["Ga", 0.0, 0.5, 0.221], ["Ga", 0.1667, 0.8333, 0.221], ["Ga", 0.0, 0.0, 0.221], ["Ga", 0.1667, 0.3333, 0.221], ["Ga", 0.3333, 0.6667, 0.221], ["Ga", 0.3333, 0.1667, 0.221], ["Ga", 0.5, 0.5, 0.221], ["Ga", 0.6667, 0.8333, 0.221], ["Ga", 0.5, 0.0, 0.221], ["Ga", 0.6667, 0.3333, 0.221], ["Ga", 0.8333, 0.6667, 0.221], ["Ga", 0.8333, 0.1667, 0.221], ["N", 0.1667, 0.6667, 0.2346], ["N", 0.3333, 1.0, 0.2346], ["N", 0.1667, 0.1667, 0.2346], ["N", 0.3333, 0.5, 0.2346], ["N", 0.5, 0.8333, 0.2346], ["N", 0.5, 0.3333, 0.2346], ["N", 0.6667, 0.6667, 0.2346], ["N", 0.8333, 1.0, 0.2346], ["N", 0.6667, 0.1667, 0.2346], ["N", 0.8333, 0.5, 0.2346], ["N", 0.0, 0.8333, 0.2346], ["N", 1.0, 0.3333, 0.2346], ["H", 0.3333, 1.0, 0.2563], ["H", 0.1667, 0.1667, 0.2563], ["H", 0.3333, 0.5, 0.2563], ["H", 0.5, 0.8333, 0.2563], ["H", 0.6667, 0.6667, 0.2563], ["H", 0.6667, 0.1667, 0.2563], ["H", 0.8333, 0.5, 0.2563], ["H", 0.0, 0.8333, 0.2563], ["H", 1.0, 0.3333, 0.2563], ["O", 0.5112, 0.1669, 0.6809], ["Tm", 0.3755, 0.0648, 0.7773], ["O", 0.4415, 0.407, 0.6909], ["Sc", 0.0193, 0.3707, 0.6551], ["N", 0.781, 0.4272, 0.8023], ["N", 0.9722, 0.472, 0.9564], ["Tm", 0.8677, 0.1124, 0.6941], ["Sc", 0.825, 0.2732, 0.9382], ["N", 0.9364, 0.9462, 0.7515], ["Sc", 0.8787, 0.5393, 0.7186], ["Tm", 0.4727, 0.2487, 0.7161], ["N", 0.8202, 0.8459, 0.9112], ["Sc", 0.9927, 0.8375, 0.9315], ["Sc", 0.6788, 0.4933, 0.7702], ["N", 0.3079, 0.6447, 0.9593], ["Tm", 0.0874, 0.4177, 0.7246], ["O", 0.3782, 0.0529, 0.8245], ["Sc", 0.4, 0.7338, 0.879], ["Tm", 0.3199, 0.3558, 0.7663], ["Sc", 0.5943, 0.2647, 0.8184], ["N", 0.1788, 0.3253, 0.6397], ["O", 0.8518, 0.6559, 0.7473], ["O", 0.244, 0.1126, 0.6891], ["Sc", 0.0078, 0.56, 0.8791], ["O", 0.9949, 0.6731, 0.8469], ["Sc", 0.8351, 0.2234, 0.8696], ["O", 0.5291, 0.5193, 0.748], ["N", 0.7283, 0.6707, 0.7974], ["O", 0.5578, 0.6777, 0.6704], ["Tm", 0.1986, 0.1565, 0.8897], ["O", 0.0272, 0.534, 0.6378], ["Sc", 0.141, 0.6472, 0.9376], ["O", 0.8945, 0.1676, 0.8068], ["Sc", 0.1101, 0.0535, 0.7237], ["O", 0.5854, 0.4139, 0.8486], ["O", 0.1327, 0.2212, 0.7868], ["O", 0.6938, 0.372, 0.7353], ["O", 0.9106, 0.3418, 0.6939], ["O", 0.5935, 0.1128, 0.793], ["O", 0.7656, 0.0873, 0.7375], ["O", 0.3283, 0.7973, 0.8438], ["O", 0.1486, 0.8149, 0.6758], ["O", 0.7914, 0.101, 0.9083], ["O", 0.6427, 0.4822, 0.9143], ["O", 0.9487, 0.1095, 0.8643], ["Tm", 0.7844, 0.5842, 0.8322], ["Sc", 0.711, 0.2154, 0.7575], ["Sc", 0.411, 0.4259, 0.8352], ["N", 0.3578, 0.5544, 0.8548], ["Tm", 0.6014, 0.3032, 0.8844], ["N", 0.453, 0.4701, 0.9589], ["Sc", 0.7776, 0.9419, 0.8798], ["O", 0.674, 0.3553, 0.6376], ["Sc", 0.2295, 0.2871, 0.681], ["O", 0.2968, 0.1578, 0.7464], ["N", 0.3428, 0.7002, 0.6385], ["O", 0.0045, 0.998, 0.9592], ["O", 0.198, 0.3252, 0.9096], ["O", 0.8244, 0.6456, 0.6913], ["O", 0.8584, 0.1611, 0.965], ["O", 0.5048, 0.0819, 0.74], ["Sc", 0.0462, 0.1315, 0.8248], ["Sc", 0.4767, 0.8114, 0.9416], ["O", 0.9843, 0.6589, 0.9131], ["O", 0.4852, 0.6751, 0.9141], ["Sc", 0.1754, 0.416, 0.8734], ["O", 0.9208, 0.9385, 0.6922], ["N", 0.4001, 0.7925, 0.6978], ["O", 0.8145, 0.689, 0.6337], ["O", 0.0383, 0.947, 0.8203], ["Sc", 0.3126, 0.6355, 0.8182], ["Tm", 0.9735, 0.8234, 0.6623], ["Sc", 0.2211, 0.6867, 0.7629], ["O", 0.4169, 0.7773, 0.786], ["Sc", 0.6609, 0.6756, 0.9333], ["N", 0.8226, 0.6754, 0.9584], ["N", 0.1914, 0.8573, 0.9549], ["O", 0.2863, 0.5391, 0.7477], ["Tm", 0.5587, 0.6931, 0.7761], ["N", 0.1863, 0.579, 0.8981], ["O", 0.3947, 0.5163, 0.8], ["Sc", 0.5206, 0.8393, 0.6621], ["N", 0.4006, 0.1917, 0.9085], ["O", 0.1407, 0.947, 0.8992], ["Tm", 0.4388, 0.5993, 0.7113], ["O", 0.4153, 0.886, 0.9094], ["N", 0.6636, 0.3031, 0.9565], ["Sc", 0.5033, 0.334, 0.9408], ["N", 0.6571, 0.8423, 0.9598], ["Sc", 0.6646, 0.1819, 0.6563], ["Sc", 0.3213, 0.502, 0.9326], ["Tm", 0.9539, 0.8159, 0.7818], ["O", 0.0839, 0.6157, 0.7278], ["O", 0.6176, 0.7886, 0.7332], ["O", 0.1332, 0.5658, 0.7968], ["Tm", 0.3171, 0.008, 0.6616], ["O", 0.5006, 0.0103, 0.6361], ["O", 0.5978, 0.8791, 0.8584], ["Sc", 0.9447, 0.1407, 0.7652], ["N", 0.2251, 0.4875, 0.6854], ["O", 0.2297, 0.2609, 0.8494], ["Tm", 0.1786, 0.8656, 0.8307], ["O", 0.4772, 0.3066, 0.789], ["N", 0.1574, 0.9828, 0.6263], ["N", 0.8467, 0.1779, 0.6429], ["Sc", 0.9475, 0.3842, 0.8044], ["O", 0.4935, 0.4791, 0.6303], ["O", 0.1819, 0.8479, 0.7826], ["N", 0.6471, 0.1768, 0.8537], ["O", 0.933, 0.3302, 0.7618], ["O", 0.6536, 0.0152, 0.6849], ["N", 0.0841, 0.2176, 0.7187], ["Sc", 0.3597, 0.5294, 0.6481], ["Sc", 0.8211, 0.519, 0.9369], ["Sc", 0.8362, 0.9967, 0.9415], ["O", 0.8248, 0.3721, 0.8976], ["Sc", 0.5584, 0.9433, 0.7226], ["O", 0.0025, 0.3981, 0.8514], ["Sc", 0.8031, 0.7914, 0.7233], ["Sc", 0.2148, 0.6738, 0.6768], ["Tm", 0.6473, 0.5248, 0.66], ["Sc", 0.5273, 0.9851, 0.8327], ["Sc", 0.3102, 0.98, 0.92]]}, "definitions": "The barrier for holes is the channel's valence edge less the insulator's, and that for electrons is the insulator's conduction edge less the channel's. By our own rule, the glass's valence edge passes over one filled level for every 20 anions, which in oxides usually puts it 0.2 to 0.7 eV under the highest, and with nitrogen can put it further. Its conduction edge passes over up to as many empty levels that are spread over fewer than ten atoms.", "run_times": ["r²SCAN and HSE06 on the channel's crystal in our DFT code (4 atoms): 11 s on 16 vCPUs (Intel Xeon).", "melt, quench and vibrations of the glass with PET-MAD, 6 runs (106 atoms): 1,548 to 1,839 s each on 4 vCPUs (AMD EPYC).", "r²SCAN relaxation of the glass in our DFT code, 6 runs (106 atoms): 360 to 896 s each on 16 vCPUs (Intel Xeon).", "levels of the glass in our DFT code, once with HSE06 and twice with dielectric-dependent PBE0, 6 runs (106 atoms): 479 to 901 s each on 16 vCPUs (Intel Xeon).", "melt and quench of the insulator on the channel with PET-MAD, 10 runs (291 atoms): 1,025 to 1,827 s each on 16 vCPUs (AMD EPYC).", "r²SCAN relaxation of the stack in our DFT code, 10 runs (381 atoms): 615 to 1,310 s each on 16 vCPUs (Intel Xeon)."]}